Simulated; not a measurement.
{"formula": "Li3Ho2ErSe6", "space_group": "C2/m", "property": "band gap", "method": {"name": "HSE06, without phonons or spin–orbit coupling", "program": "our DFT code", "known_error": "In our tests on six semiconductors with 4f electrons in the core, HSE06's gap was narrower than the measured one, mostly an edge of absorption, by 0.35 eV on average and by up to 0.6."}, "notes": ["HSE06's band edges were sought on its k-mesh, at points where the ground state's bands lie at or near their edges, and where its own levels pointed to a narrower gap. So a place that symmetry doesn't fix is usually taken from those bands, and is only rough.", "Real 4f levels can lie within the gap, and absorb light below it.", "Coordinates of k are in the reciprocal axes of the conventional cell.", "The remaining notes are on the crystal's structure and ground state.", "Ho and Er are calculated as trivalent, with their 4f electrons held in the core, so those moments and levels are left out. Their PAW files are pslibrary's, regenerated with an added f projector that was set by agreement with VASP."], "structure": {"cell": {"a": 6.98, "b": 12.088, "c": 6.884, "beta": 109.72}, "sites": [["Li", "2a", 0, 0, 0], ["Li", "4g", 0, 0.3337, 0], ["Ho", "4h", 0, 0.1667, 0.5], ["Er", "2d", 0, 0.5, 0.5], ["Se", "4i", 0.2509, 0, 0.7499], ["Se", "8j", 0.2506, 0.1661, 0.2499]], "relaxed_in": "r²SCAN", "starting_structure": "a calculated one from the Alexandria database"}, "values": {"band_gap_eV": 2.4, "gap_type": "indirect", "valence_top_at": "near k = (0.06, 0.08, −0.01)", "conduction_bottom_at": "zone-boundary point k = (0, 1, 0)", "least_direct_gap_eV": 3.0, "least_direct_gap_at": "near k = (0.01, 0.75, 0)"}, "ground_state": {"method": "r²SCAN", "program": "our DFT code", "energy_above_hull_meV_per_atom": 0, "band_gap_eV": 2.01, "magnetic_order_without_4f_moments": "none"}, "run_times": {"this_property": ["Our DFT code, HSE06 single point with band energies (12 atoms, 36 k-points, bands at 3 k-points): 2.3 min on 16 vCPUs (Intel Xeon)."]}}